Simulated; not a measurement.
{"formula": "CaAuGa2Al", "space_group": "Imm2", "property": "optical response and colour of a metal", "method": {"name": "r²SCAN", "program": "dft", "known_error": "In our tests on 21 metals, its reflectance near 633 nm missed the measured one by 4 percentage points in the median, but by 19 to 28 in copper, TiN and AuAl₂, and in an earlier test by 38 in VN."}, "notes": ["The spectrum is that of independent particles, without local fields or spin–orbit coupling. The free electrons' damping isn't calculated, but taken as 0.1 eV. The transitions between bands are smeared by 0.1 eV, and their lifetimes, which would smooth peaks and dips, are left out.", "A reflectance is a flat surface's at normal incidence, and the colour is that of its mirror reflection in daylight. They and ε are means over polarisations. The film is free-standing and has that mean ε, and the sunlight is AM1.5G. The sphere is far smaller than the wavelength, and a value for a range is a mean over photon energy.", "r²SCAN puts the filled d bands of Au too high, so any transitions from them begin too low, in a true metal by some tenths of an eV.", "The lowest plasmon is taken as the first energy at which ε₁ rises through zero with an ε₂ under 2, or under 5 if that zero is sharp. The strongest peak of energy loss can lie far higher. Over 8 eV ε₁ often grazes zero, so the plasmon can be many eV wide, and another zero could have counted. Its energy hasn't been tested against measurement."], "structure": {"cell": {"a": 4.098, "b": 4.15, "c": 11.541}, "sites": [["Ca", "2a", 0, 0, 0], ["Au", "2a", 0, 0, 0.3881], ["Ga", "2a", 0, 0, 0.6091], ["Ga", "2b", 0, 0.5, 0.2464], ["Al", "2b", 0, 0.5, 0.7503]], "relaxed_in": "r²SCAN", "starting_structure": "a calculated one from the Alexandria database"}, "values": {"unscreened_plasma_energy_of_free_electrons_eV": 5.49, "least_unscreened_plasma_energy_over_polarisations_eV": 5.26, "polarisation_of_plasmon_and_onset": "none, as they are those of the mean ε", "lowest_plasmon_eV": 13.18, "interband_onset_eV": null, "reflectance_percent": {"450 nm": 59, "550 nm": 61, "633 nm": 58, "650 nm": 57}, "permittivity_at_633_nm": {"ε1": 5.0, "ε2": 30}, "interband_ε2": {"0.5 eV": 24, "0.75 eV": 13, "1 eV": 13, "1.25 eV": 15, "1.5 eV": 18, "2 eV": 30, "3 eV": 17, "5 eV": 5.2}, "colour_CIELAB": {"L*": 82, "a*": -2, "b*": 2, "C*": 2}, "sunlight_absorbed_by_an_opaque_piece_percent": 42, "daylight_through_a_10_nm_film_percent": 16, "width_of_hyperbolic_range_eV": 0.0, "absorption_of_a_small_sphere_in_water_um2_per_um3": {"400 to 700 nm": 12, "700 to 1350 nm": 6.4}, "mean_interband_ε2_from_800_to_2500_nm": 15}, "ground_state": {"method": "r²SCAN", "program": "dft", "energy_above_hull_meV_per_atom": 0, "magnetic_order": "none"}, "notes_on_the_results": {"notes": ["The free electrons' plasma energy is 5.49 eV (5.7 along a, 5.5 along b and 5.3 along c). The mean ε₁ first rises through zero at 1.16 eV, but with an ε₂ of 15 that is too damped to count as a plasmon. The lowest zero that is sharp, or has little loss, is the plasmon at 13.18 eV.", "Up to 8 eV, the mean ε₂ of the transitions between bands has a local peak of 30 at 2.0 eV. It is already over 1 at 0.3 eV, the lowest energy that is looked at, so no onset is given. A clear window, in which it stays under 1 just above the plasmon, is looked for only where the plasmon lies under 5 eV.", "At 633 nm, by axis, ε is 2.6 + 33i along a, −0.84 + 34i along b and 13 + 23i along c. Depending on the polarisation, it reflects 61% along a, 62% along b and 51% along c, a contrast of 11 points.", "Between 0.5 and 5 eV, a small sphere of it in water absorbs with its most prominent peak at 1.14 eV, where its cross-section for each volume is 8.4 μm² per μm³ and ε is −3.5 + 11i for the polarisation that absorbs most. By 5 eV that cross-section has risen further, to 94. The sphere's plasmon needs ε₁ near −3.5 and a small ε₂.", "From 1.95 eV to 2.64 eV, ε₁ is negative for one polarisation and positive for another, and that is the widest of several such stretches. But to count as hyperbolic it has to be larger in size than ε₂ in both, and no such range is 0.05 eV wide. Within that stretch it comes nearest at 2.18 eV, where ε is −4.0 + 30i along a, −7.9 + 26i along b and 7.5 + 26i along c."]}, "run_times": {"this_property": ["r²SCAN single point with independent-particle optics (5 atoms, 648 k-points, 324-point k-mesh for the optics, 64 bands, k·p interpolation between the k-points): 52 s on 4 vCPUs (AMD EPYC)."]}}